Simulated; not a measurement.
{"formula": "Cs3RhF7", "space_group": "P4/mbm", "property": "refractive index and optical absorption", "method": {"name": "r²SCAN by independent particles, moved to HSE06's gap, without excitons, local fields, phonons or spin–orbit coupling", "program": "dft", "known_error": "We have no test on magnets, and in our tests on 54 other crystals with direct gaps over 1.2 eV, it missed the refractive index measured below the gap by 3% on average."}, "notes": ["The onsets share the error of HSE06's gap. In our one test on a magnet of a 4d or 5d metal HSE06's gap was about 2 eV wider than the measured one, and in 44 magnetic insulators of 3d metals it missed by 0.7 eV on average.", "The remaining notes are on the crystal's structure and ground state.", "r²SCAN can choose the wrong magnetic order, or give one to a crystal that really has none."], "caution": "Some of these results are doubtful; see the notes after them.", "structure": {"cell": {"a": 8.408, "c": 6.33}, "sites": [["Cs", "2a", 0, 0, 0], ["Cs", "4h", 0.188, 0.688, 0.5], ["Rh", "2d", 0, 0.5, 0], ["F", "2b", 0, 0, 0.5], ["F", "4g", 0.1599, 0.6599, 0], ["F", "8k", 0.386, 0.886, 0.2166]], "relaxed_in": "r²SCAN", "starting_structure": "a calculated one from the Alexandria database"}, "values": {"refractive_index_at_long_wavelengths": 1.6, "electronic_permittivity": 2.55, "refractive_index_at_589_nm": 1.62, "birefringence_at_long_wavelengths": 0.001, "birefringence_at_589_nm": 0.001, "abbe_number": null, "onset_of_direct_absorption_at_1_per_μm_eV": 4.84, "onset_above_band_gap_eV": 2.7, "onset_of_direct_absorption_at_10_per_μm_eV": 4.97, "direct_absorption_at_589_nm_per_μm": 0, "efficiency_of_an_ideal_solar_cell_0.5_μm_thick_by_direct_absorption_percent": 4.1}, "ground_state": {"method": "r²SCAN", "program": "dft", "energy_above_hull_meV_per_atom": 0, "magnetic_order": "ferromagnetic", "kind_of_order_is_decided_in_this_method": false}, "notes_on_the_results": {"notes": ["Every transition is moved up by 1.70 eV, which makes the least direct gap 2.15 eV, as in HSE06. That is also its band gap, to within 0.02 eV.", "The transition across r²SCAN's least direct gap, at Z, is forbidden or nearly so: its Kane energy 2|p|²/m is under 0.01 eV. The first transition at that point whose mean Kane energy is 1 eV or more lies 2.99 eV higher.", "Direct absorption that is under 1 per μm, but can still matter in a thick piece, begins at the least direct gap of 2.15 eV.", "Some polarisation reaches 1 per μm at 2.50 eV, and each has done so by 2.82 eV. But they don't all reach it at once until 4.90 eV. By axis, it is first reached at 2.81 eV across c and 2.50 eV along c.", "Up to 9 eV, the mean ε₂, smoothed by 0.1 eV, has peaks of 2.0 at 5.1 eV, 0.23 at 6.1 eV, 2.5 at 7.7 eV and 5.1 at 8.8 eV.", "The mean index rises by 0.0201 from 656 to 486 nm, for an Abbe number of 31.1, which doesn't count, since the crystal absorbs at or near those wavelengths.", "Sunlight (AM1.5G) offers 11.7 mA/cm² above the band gap of 2.14 eV, of which a film 500 nm thick on a mirror, with no reflection at its front, absorbs 2.5. With only the radiative loss of a perfect absorber with that gap, a film's efficiency would be 4.1%. That is as uncertain as the absorption near the edge.", "The shift exceeds the gap that it corrects, so the strength of the absorption near the edge is uncertain. Where that absorption is strong, the index is uncertain too, even at long wavelengths. In a magnet one shift for all transitions is crude, and those within an ion's own shell, which colour many such crystals, are missing.", "The remaining notes are on the crystal's structure and ground state.", "The magnetic order is undecided, since the lowest states are too close to rank with confidence.", "Without a U, the gap in r²SCAN of a compound with moments on an open d shell can be several times too narrow.", "The ground state leaves out spin–orbit coupling, which is strong on Rh, and can change or remove the moments, and with them the order and any gap."]}, "run_times": {"this_property": ["HSE06 single point (22 atoms, 16 k-points, spin-polarised): 31 s on 16 vCPUs (AMD EPYC).", "r²SCAN single point with independent-particle optics (22 atoms, 96 k-points, 48-point k-mesh for the optics, 190 bands, k·p interpolation between the k-points, spin-polarised): 51 s on 16 vCPUs (AMD EPYC).", "r²SCAN single point with independent-particle optics (22 atoms, 96 k-points, 1 k-point for the optics, 37 empty bands, spin-polarised): 51 s on 16 vCPUs (Intel Xeon).", "Together these used 35 vCPU-minutes."]}}